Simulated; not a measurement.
{"material": "La(111) on Ti-ended Ti₅Si₃(0001) (Mn₅Si₃ structure)", "family": "metal films on silicides and a germanide", "design": {"metal": "La(111)", "substrate": "Ti5Si3(0001):Ti"}, "interface": "La(111) on Ti-ended Ti₅Si₃(0001) (Mn₅Si₃ structure)", "metal_structure": "fcc", "model": "A clean film on a clean face, at 0 K. It is strained to a common cell with at least six of its atoms to a layer, and never to a smaller one or a multiple of that, even where the two lattices match, so it usually meets the face at many different sites. The work of adhesion is the work to part them, or twice the metal's surface energy if that is less. The contact angle follows from it by the Young–Dupré equation.", "method": "r²SCAN+rVV10 with PAW at 450 eV, in the DFT code. The learned potential PET-MAD searched for the face's reconstruction and the film's placing, and DFT relaxed the lowest that it found, with the ceramic's lower half held and the film's outer layers rigid. There is no dipole correction. Each material's crystal and surface energy, and an insulator's band edges, were calculated once beforehand, and aren't among this design's timed runs.", "check_against_measurements": {"summary": "No measurement of wetting was found for these crystals, so the values are unchecked. On insulating oxides and halides, the same method's changes were 0.73 J/m² off, against 0.84 for predicting none.", "properties": {}}, "warnings": ["This face's ending names its highest atoms, or an ionic crystal's highest cation, which needn't make up its whole outer plane."], "caution": "Some of these results are doubtful; see the notes after them.", "work_of_adhesion_J_per_m2": 1.7, "work_to_part_J_per_m2": 2.46, "work_to_part_before_sides_relax_J_per_m2": 2.8, "work_to_part_by_PET_MAD_J_per_m2": 2.17, "given_back_as_sides_relax_J_per_m2": {"film": 0.28, "ceramic": 0.06}, "contact_angle_degrees": 0, "metal_surface_energy_J_per_m2": 0.85, "ceramic_surface_energy_mean_of_both_faces_J_per_m2": 2.35, "first_layer_above_highest_ceramic_atom_angstrom": 1.88, "first_layer_to_nearest_ceramic_atom": {"La–Ti": {"least_angstrom": 2.85, "mean_angstrom": 3.06, "film_atoms": 13, "film_atoms_near_the_least": 12, "near_means_within_angstrom": 0.35}, "La–Si": {"least_angstrom": 3.12, "mean_angstrom": 3.37, "film_atoms": 13, "film_atoms_near_the_least": 9, "near_means_within_angstrom": 0.35}}, "in_the_top_angstrom_of_a_cell_of_the_bare_face": "2 Ti", "area_angstrom2": 143.5, "film_principal_strains": [-0.0347, -0.0347], "angle_as_laid_between_film_shortest_in_plane_bond_and_face_shortest_repeat_degrees": 16.1, "k_mesh": [3, 3, 1], "crystals": ["Ti₅Si₃ is indexed in P63/mcm, with a = 7.432 Å, c = 5.100 Å, as DFT relaxed it. It started from the Crystallography Open Database's entry 1541130, which PET-MAD relaxed first."], "structure_relaxed_by_PET_MAD": {"cell_angstrom": [[0.0, -12.872, 0.0], [11.148, -6.436, 0.0], [0.0, 0.0, 31.253]], "elements": ["Ti", "Ti", "Ti", "Ti", "Ti", "Ti", "Ti", "Ti", "Ti", "Si", "Si", "Si", "Si", "Si", "Si", "Si", "Si", "Si", "Ti", "Ti", "Ti", "Ti", "Ti", "Ti", "Ti", "Ti", "Ti", "Ti", "Ti", "Ti", "Ti", "Ti", "Ti", "Si", "Si", "Si", "Si", "Si", "Si", "Si", "Si", "Si", "Ti", "Ti", "Ti", "Ti", "Ti", "Ti", "Ti", "Ti", "Ti", "Ti", "Ti", "Ti", "Ti", "Ti", "Ti", "Si", "Si", "Si", "Si", "Si", "Si", "Si", "Si", "Si", "Ti", "Ti", "Ti", "Ti", "Ti", "Ti", "Ti", "Ti", "Ti", "Ti", "Ti", "Ti", "Ti", "Ti", "Ti", "Si", "Si", "Si", "Si", "Si", "Si", "Si", "Si", "Si", "Ti", "Ti", "Ti", "Ti", "Ti", "Ti", "La", "La", "La", "La", "La", "La", "La", "La", "La", "La", "La", "La", "La", "La", "La", "La", "La", "La", "La", "La", "La", "La", "La", "La", "La", "La", "La", "La", "La", "La", "La", "La", "La", "La", "La", "La", "La", "La", "La", "La", "La", "La", "La", "La", "La", "La", "La", "La", "La", "La", "La", "La"], "positions_angstrom": [[1.872, -12.871, 5.673], [9.304, -12.871, 5.673], [5.588, -6.435, 5.673], [2.779, -8.059, 5.672], [10.211, -8.059, 5.672], [6.495, -14.495, 5.672], [6.495, -11.248, 5.672], [2.78, -4.812, 5.672], [10.211, -17.684, 5.672], [4.559, -12.871, 5.5], [0.844, -6.435, 5.5], [8.275, -6.435, 5.5], [1.438, -10.383, 5.5], [8.869, -10.383, 5.5], [5.153, -3.947, 5.5], [5.153, -8.924, 5.503], [1.437, -2.487, 5.503], [8.869, -15.36, 5.503], [3.716, -10.727, 6.614], [0.0, -4.291, 6.614], [7.432, -17.163, 6.614], [0.002, -8.58, 6.614], [7.434, -8.58, 6.614], [3.718, -15.016, 6.614], [5.597, -12.871, 8.087], [1.881, -6.435, 8.087], [9.313, -6.435, 8.087], [0.918, -11.282, 8.088], [8.35, -11.282, 8.088], [4.634, -4.845, 8.088], [4.635, -8.026, 8.089], [0.919, -1.59, 8.089], [8.351, -14.462, 8.089], [2.946, -12.872, 8.052], [10.378, -12.872, 8.052], [6.662, -6.436, 8.052], [2.244, -8.986, 8.053], [9.676, -8.986, 8.053], [5.96, -15.422, 8.053], [5.96, -10.321, 8.052], [2.244, -3.885, 8.052], [9.676, -16.757, 8.052], [-0.0, -8.581, 9.327], [7.432, -8.581, 9.327], [3.716, -2.145, 9.327], [3.716, -10.727, 9.327], [-0.0, -4.291, 9.327], [7.432, -4.291, 9.327], [1.861, -12.867, 10.604], [9.295, -12.877, 10.638], [5.554, -6.441, 10.611], [2.798, -8.039, 10.611], [10.221, -8.028, 10.628], [6.508, -14.487, 10.616], [6.517, -11.281, 10.604], [2.784, -4.819, 10.621], [10.216, -17.697, 10.615], [4.517, -12.887, 10.604], [0.797, -6.432, 10.626], [8.214, -6.428, 10.608], [1.465, -10.332, 10.567], [8.906, -10.348, 10.636], [5.172, -3.901, 10.622], [5.183, -8.98, 10.65], [1.465, -2.525, 10.637], [8.895, -15.404, 10.62], [3.702, -10.778, 11.913], [11.159, -10.709, 11.967], [7.418, -4.272, 11.954], [0.004, -8.588, 11.939], [7.467, -8.584, 11.921], [3.724, -15.009, 11.973], [5.562, -12.858, 13.094], [1.884, -6.462, 13.102], [9.284, -6.426, 13.072], [0.9, -11.301, 12.944], [8.355, -11.286, 13.175], [4.672, -4.813, 13.128], [4.633, -8.038, 13.187], [0.912, -1.597, 13.154], [8.39, -14.483, 13.096], [2.903, -12.884, 13.289], [10.384, -12.869, 13.255], [6.63, -6.453, 13.155], [2.272, -9.008, 13.176], [9.676, -8.971, 13.287], [5.978, -15.372, 13.288], [5.972, -10.324, 13.135], [2.275, -3.899, 13.269], [9.684, -16.767, 13.242], [11.228, -15.048, 14.469], [7.397, -8.571, 14.43], [3.724, -2.134, 14.552], [3.759, -10.743, 14.413], [0.042, -4.241, 14.513], [7.384, -4.338, 14.455], [3.959, -12.867, 16.931], [5.498, -16.354, 16.946], [6.338, -6.655, 16.439], [9.252, -16.591, 16.552], [5.898, -10.312, 16.534], [9.934, -7.386, 16.061], [1.154, -11.837, 15.864], [7.074, -13.781, 15.852], [8.999, -10.303, 16.715], [1.45, -2.67, 16.909], [10.503, -13.055, 16.538], [2.916, -5.365, 15.98], [2.778, -8.605, 16.359], [1.661, -12.788, 19.505], [2.88, -3.408, 19.616], [3.925, -7.0, 19.296], [6.236, -4.681, 19.92], [4.195, -10.233, 19.742], [7.307, -8.272, 19.435], [9.758, -18.306, 19.45], [5.374, -13.742, 19.636], [7.87, -11.69, 19.466], [10.356, -8.866, 19.909], [8.744, -14.836, 19.55], [0.492, -5.782, 19.379], [0.714, -9.213, 19.184], [0.222, -0.651, 22.733], [1.08, -4.116, 22.733], [1.937, -7.582, 22.733], [4.51, -5.107, 22.733], [2.795, -11.048, 22.733], [5.367, -8.572, 22.733], [7.94, -6.097, 22.733], [3.652, -14.513, 22.733], [6.225, -12.038, 22.733], [8.797, -9.562, 22.733], [7.082, -15.503, 22.733], [9.655, -13.028, 22.733], [10.512, -16.494, 22.733], [4.224, -12.533, 25.753], [5.081, -15.998, 25.753], [5.939, -6.592, 25.753], [8.511, -16.989, 25.753], [6.796, -10.058, 25.753], [9.369, -7.582, 25.753], [0.794, -11.543, 25.753], [7.654, -13.523, 25.753], [10.226, -11.048, 25.753], [1.651, -2.136, 25.753], [11.084, -14.513, 25.753], [2.509, -5.602, 25.753], [3.366, -9.067, 25.753]]}, "structure_relaxed_by_DFT": {"cell_angstrom": [[0.0, -12.872, 0.0], [11.148, -6.436, 0.0], [0.0, 0.0, 31.253]], "elements": ["Ti", "Ti", "Ti", "Ti", "Ti", "Ti", "Ti", "Ti", "Ti", "Si", "Si", "Si", "Si", "Si", "Si", "Si", "Si", "Si", "Ti", "Ti", "Ti", "Ti", "Ti", "Ti", "Ti", "Ti", "Ti", "Ti", "Ti", "Ti", "Ti", "Ti", "Ti", "Si", "Si", "Si", "Si", "Si", "Si", "Si", "Si", "Si", "Ti", "Ti", "Ti", "Ti", "Ti", "Ti", "Ti", "Ti", "Ti", "Ti", "Ti", "Ti", "Ti", "Ti", "Ti", "Si", "Si", "Si", "Si", "Si", "Si", "Si", "Si", "Si", "Ti", "Ti", "Ti", "Ti", "Ti", "Ti", "Ti", "Ti", "Ti", "Ti", "Ti", "Ti", "Ti", "Ti", "Ti", "Si", "Si", "Si", "Si", "Si", "Si", "Si", "Si", "Si", "Ti", "Ti", "Ti", "Ti", "Ti", "Ti", "La", "La", "La", "La", "La", "La", "La", "La", "La", "La", "La", "La", "La", "La", "La", "La", "La", "La", "La", "La", "La", "La", "La", "La", "La", "La", "La", "La", "La", "La", "La", "La", "La", "La", "La", "La", "La", "La", "La", "La", "La", "La", "La", "La", "La", "La", "La", "La", "La", "La", "La", "La"], "positions_angstrom": [[1.872, -12.871, 5.673], [9.304, -12.871, 5.673], [5.588, -6.435, 5.673], [2.779, -8.059, 5.672], [10.211, -8.059, 5.672], [6.495, -14.495, 5.672], [6.495, -11.248, 5.672], [2.78, -4.812, 5.672], [10.211, -17.684, 5.672], [4.559, -12.871, 5.5], [0.844, -6.435, 5.5], [8.275, -6.435, 5.5], [1.438, -10.383, 5.5], [8.869, -10.383, 5.5], [5.153, -3.947, 5.5], [5.153, -8.924, 5.503], [1.437, -2.487, 5.503], [8.869, -15.36, 5.503], [3.716, -10.727, 6.614], [0.0, -4.291, 6.614], [7.432, -17.163, 6.614], [0.002, -8.58, 6.614], [7.434, -8.58, 6.614], [3.718, -15.016, 6.614], [5.597, -12.871, 8.087], [1.881, -6.435, 8.087], [9.313, -6.435, 8.087], [0.918, -11.282, 8.088], [8.35, -11.282, 8.088], [4.634, -4.845, 8.088], [4.635, -8.026, 8.089], [0.919, -1.59, 8.089], [8.351, -14.462, 8.089], [2.946, -12.872, 8.052], [10.378, -12.872, 8.052], [6.662, -6.436, 8.052], [2.244, -8.986, 8.053], [9.676, -8.986, 8.053], [5.96, -15.422, 8.053], [5.96, -10.321, 8.052], [2.244, -3.885, 8.052], [9.676, -16.757, 8.052], [0.0, -8.581, 9.327], [7.432, -8.581, 9.327], [3.716, -2.145, 9.327], [3.716, -10.727, 9.327], [0.0, -4.291, 9.327], [7.432, -4.291, 9.327], [1.858, -12.87, 10.594], [9.297, -12.877, 10.626], [5.56, -6.446, 10.592], [2.79, -8.058, 10.617], [10.217, -8.036, 10.613], [6.502, -14.486, 10.592], [6.512, -11.281, 10.57], [2.793, -4.836, 10.573], [10.214, -17.696, 10.617], [4.516, -12.879, 10.564], [0.793, -6.439, 10.61], [8.212, -6.432, 10.601], [1.463, -10.335, 10.542], [8.896, -10.358, 10.601], [5.177, -3.909, 10.589], [5.186, -8.987, 10.64], [1.463, -2.534, 10.619], [8.892, -15.398, 10.589], [3.686, -10.77, 11.901], [11.129, -10.713, 11.929], [7.442, -4.264, 11.934], [0.0, -8.605, 11.934], [7.49, -8.588, 11.901], [3.736, -14.999, 11.916], [5.563, -12.853, 13.011], [1.872, -6.473, 13.052], [9.275, -6.432, 13.034], [0.885, -11.33, 12.845], [8.357, -11.275, 13.156], [4.68, -4.815, 13.065], [4.642, -8.049, 13.115], [0.931, -1.628, 13.11], [8.415, -14.516, 13.058], [2.899, -12.876, 13.325], [10.367, -12.856, 13.286], [6.633, -6.459, 13.144], [2.274, -9.025, 13.271], [9.676, -8.963, 13.372], [5.986, -15.354, 13.274], [5.997, -10.343, 13.082], [2.295, -3.94, 13.134], [9.705, -16.808, 13.394], [11.226, -14.973, 14.482], [7.323, -8.575, 14.427], [3.678, -2.217, 14.457], [3.874, -10.732, 14.414], [0.153, -4.232, 14.476], [7.33, -4.344, 14.436], [3.707, -12.937, 16.762], [5.441, -16.268, 16.843], [6.231, -6.599, 16.399], [9.122, -16.572, 16.595], [6.231, -10.616, 16.375], [10.041, -7.284, 15.978], [1.06, -11.487, 15.684], [7.06, -13.721, 15.777], [9.188, -10.238, 16.585], [1.55, -2.709, 16.992], [10.49, -13.079, 16.544], [2.842, -5.333, 15.869], [3.11, -8.532, 16.278], [1.961, -12.823, 19.606], [3.032, -3.455, 19.769], [3.808, -6.906, 19.431], [6.4, -4.6, 19.837], [4.597, -10.509, 19.663], [7.244, -8.13, 19.444], [9.871, -18.489, 19.437], [5.587, -13.881, 19.516], [8.059, -11.589, 19.717], [10.624, -8.926, 19.832], [8.886, -14.941, 19.684], [0.493, -5.932, 19.698], [1.041, -9.372, 19.067], [0.111, -0.611, 22.643], [0.968, -4.077, 22.643], [1.826, -7.542, 22.643], [4.399, -5.067, 22.643], [2.684, -11.008, 22.643], [5.256, -8.532, 22.643], [7.829, -6.057, 22.643], [3.541, -14.473, 22.643], [6.114, -11.998, 22.643], [8.686, -9.522, 22.643], [6.971, -15.463, 22.643], [9.544, -12.988, 22.643], [10.401, -16.454, 22.643], [4.113, -12.493, 25.663], [4.97, -15.958, 25.663], [5.828, -6.552, 25.663], [8.4, -16.949, 25.663], [6.685, -10.018, 25.663], [9.258, -7.542, 25.663], [0.683, -11.503, 25.663], [7.543, -13.483, 25.663], [10.115, -11.008, 25.663], [1.54, -2.096, 25.663], [10.973, -14.473, 25.663], [2.398, -5.562, 25.663], [3.255, -9.027, 25.663]]}, "work_of_adhesion_is_capped": "The calculated work to part is larger than the metal's own work of cohesion, so the work of adhesion is the latter. The work to part is the interface's, and a margin of under about 0.1 J/m² doesn't settle which would break first.", "notes_on_the_results": {"known_limit": "The work to part is the strained film's, while the metal's surface energy is the unstrained one. The contact angle, the cap on the work of adhesion and any interface energy therefore mix the two, and may be biased where the strain changes the film's area by over 5%, as it does in this cell. The size of that bias wasn't calculated. ", "warnings": ["The first layer's atoms have moved sideways against one another by 0.8 Å in rms, so that layer has turned or rearranged under the rest of the film, and the results are for that structure. In PET-MAD this placing takes 2.17 J/m² to part, against a median of 2.17 for all 16."]}, "run_times": ["search of a film's placings with PET-MAD (148 atoms): 119 s on 16 vCPUs (AMD EPYC).", "r²SCAN+rVV10 relaxation of a slab (148 atoms): 1,577 s on 60 vCPUs (AMD EPYC).", "r²SCAN+rVV10 relaxation of a slab, 5 runs (52 to 96 atoms): 165 to 3,050 s each on 16 vCPUs (AMD EPYC, Intel Xeon)."]}